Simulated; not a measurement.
{"material": "amorphous SiO₂/largely crystalline HfO₂ with an oxide layer of 75% Al and 25% V", "family": "dipole layers between amorphous silica and largely crystalline hafnia", "design": {"dopant": "V", "codopant": "Al", "share": 75}, "added_cations_1e14_per_cm2": {"Al": 5.44, "V": 1.81}, "method": "Learned potentials made this structure. NEP89 quenched the two films, and PET-MAD relaxed them, and then, with every mass set to 25 u, melted the middle of the stack at 5000 K, held it at 3200 K for 4.5 ps, cooled it to 1400 K in 9 ps and then to 100 K, and relaxed it. r²SCAN at 500 eV (PAW, Γ point, dipole correction) then relaxed it for up to 12 steps, towards 0.12 eV/Å. Atoms tagged 0 stayed where the potentials put them, and those tagged 2 moved as one body. The undoped stacks' and crystalline oxides' values were calculated beforehand in the DFT code, with the same PAW files. A threshold shift is the vacuum step of a blank, which is the same stack with a layer of HfO₂, less this stack's.", "check_against_measurements": "This method missed its check: for six elements, differences between mean shifts were 0.32 V off, where 0.25 was allowed and predicting no change gives 0.44. That supports a large change's direction, and not its size. The other quantities are unchecked. Measured with Al alone, in other stacks: +40 mV for each 10¹⁴/cm² (Suarez-Segovia et al., IEEE Electron Device Letters), and +0.12 V for 0.56 nm of its oxide (Zheng et al., IEEE Transactions on Electron Devices, 2022). No measured shift was compared for V.", "limits": "There is no silicon channel, gate metal or fixed charge, and the layer was put at the interface by hand. The potentials have no explicit long-range electrostatics. PET-MAD's energies favour large dipoles more than r²SCAN's do, so it probably exaggerates differences between layers. The slab's free faces can set its gap. The melt's height is fixed by an assumed volume for each oxide, which the added thickness mostly repeats.", "note": "This is one small glass. Its step scatters from glass to glass by 0.6 to 1.2 V, depending on the layer, so only the mean of many is a prediction. A state's shares are as the DFT code divides it among the atoms, and another division would give other shares.", "zero_of_the_shifts": "The blank only adds HfO₂ to HfO₂, which should shift nothing, yet its vacuum step lies 0.26 ± 0.05 V from that of the stack with no layer, for an unknown cause. So the zero of these shifts is unsure by about that much, and those from the blank were mostly more negative than the measured ones.", "threshold_shift_of_all_cells_V": {"mean": 0.284, "standard_error": 0.077, "cells": 127, "mean_from_the_stack_with_no_layer": 0.555}, "r2SCAN": {"vacuum_step_hafnia_less_silica_eV": -2.154, "slab_gap_eV": 2.779, "highest_filled_state_shares": {"Si": 0.01, "O": 0.95, "Hf": 0.01, "Al": 0.02, "V": 0.0}, "lowest_empty_state_shares": {"Si": 0.0, "O": 0.29, "Hf": 0.04, "Al": 0.0, "V": 0.66}, "threshold_shift_V": 0.359, "largest_force_left_eV_per_angstrom": 0.091, "dopants": {"Al": {"effective_coordination_number": 4.28, "oxygen_bond_angstrom": 1.804, "share_of_its_oxygens_on_Si": 0.1, "share_of_its_oxygens_on_Hf": 0.76}, "V": {"effective_coordination_number": 3.41, "oxygen_bond_angstrom": 1.71, "share_of_its_oxygens_on_Si": 0.0, "share_of_its_oxygens_on_Hf": 0.5}}, "Si_O_Si_bridges": 46, "oxygens_on_one_Si": 4, "O_O_bonds": 0}, "structure_from_the_learned_potentials": {"cell_angstrom": [10.5, 10.5, 29.0], "elements": "Si O O Si O O Si O O O O O O O O O O O Si Si O Si O O O O Si Si O O Si O O Si Si O Si O Si Si O O O O Si Si O O O O O O O Si Si O O O Si Si Si O O Si O O O Si O O O Si O O O O Hf O O O O Hf O O O O Hf O O O O O O Hf O Hf O O Hf O O O O Hf Hf Hf Hf Hf O Hf Hf Hf Hf O Hf Hf Hf O Hf O O O O Hf O Hf O O O O O O O O O O Hf O O Hf O Hf O O O O O O O Al O O Al Al O V Al V O O Al O O Al O O", "tags": "0010011010001101100100001001101110110010011110000110110111001001011101011112112111121122221212222122122211212111212211221112211122121222112221121111111111111111111111", "positions_angstrom": [[9.808, 4.388, 6.189], [6.827, 3.411, 7.982], [0.894, 5.51, 12.585], [0.954, 9.727, 6.636], [6.502, 7.398, 5.64], [4.953, 6.568, 9.98], [2.936, 4.46, 9.261], [2.878, 5.903, 8.544], [8.5, 7.512, 9.964], [0.759, 0.532, 5.65], [5.803, 4.938, 6.192], [9.678, 7.114, 7.644], [5.508, 5.647, 12.434], [4.277, 0.923, 11.736], [9.866, 4.404, 7.803], [3.311, 8.465, 9.446], [9.684, 1.155, 12.055], [4.779, 7.23, 7.477], [6.358, 0.833, 6.624], [8.568, 0.264, 11.324], [8.28, 4.0, 5.794], [10.03, 7.358, 6.081], [0.396, 3.266, 5.696], [7.738, 0.859, 7.523], [6.59, 4.335, 10.493], [0.888, 8.255, 5.955], [6.811, 3.658, 6.386], [8.164, 7.828, 11.512], [2.252, 9.905, 11.358], [4.859, 0.7, 7.34], [0.125, 4.129, 9.203], [3.976, 7.89, 11.986], [5.736, 2.905, 12.447], [3.263, 0.778, 7.774], [5.875, 3.431, 9.291], [2.698, 4.891, 10.832], [3.914, 7.117, 8.82], [10.159, 9.804, 7.658], [5.738, 1.574, 11.505], [6.037, 6.415, 6.835], [4.265, 3.652, 8.801], [0.063, 3.234, 13.139], [5.847, 1.951, 9.93], [1.626, 3.634, 8.83], [5.247, 6.98, 11.527], [0.844, 1.93, 6.501], [7.196, 6.24, 7.994], [6.655, 10.052, 5.643], [10.175, 5.834, 5.514], [1.727, 1.924, 11.476], [0.25, 5.541, 9.984], [2.39, 1.992, 7.064], [1.569, 7.432, 11.049], [2.843, 0.854, 10.968], [7.415, 8.677, 6.037], [8.785, 9.266, 11.84], [10.093, 3.129, 10.4], [3.11, 0.964, 9.376], [9.21, 0.554, 8.17], [8.287, 7.394, 8.412], [0.18, 2.377, 11.739], [6.299, 2.237, 5.779], [8.869, 8.301, 5.393], [2.792, 8.448, 11.012], [10.222, 1.77, 7.7], [7.707, 4.334, 13.251], [7.052, 0.672, 11.767], [6.435, 4.339, 12.154], [7.6, 8.695, 7.68], [8.895, 0.392, 9.736], [2.43, 9.941, 7.304], [1.372, 5.843, 11.121], [7.921, 8.475, 18.039], [2.695, 2.724, 19.736], [6.129, 5.328, 19.865], [6.179, 8.999, 23.596], [6.096, 4.154, 18.066], [9.645, 7.982, 19.846], [2.681, 9.002, 23.598], [0.973, 0.335, 18.058], [6.112, 7.946, 19.721], [1.148, 7.287, 16.386], [5.998, 2.62, 19.396], [4.426, 6.596, 21.593], [0.61, 9.528, 13.886], [6.568, 4.5, 15.958], [4.424, 2.598, 23.17], [9.678, 6.56, 23.555], [0.928, 9.321, 21.784], [2.678, 3.747, 23.607], [7.901, 3.179, 17.94], [6.175, 1.305, 23.54], [9.628, 5.393, 19.916], [2.678, 10.436, 22.064], [0.92, 1.35, 21.585], [6.18, 10.436, 22.068], [4.424, 1.346, 21.584], [7.567, 7.214, 15.394], [9.679, 10.44, 22.07], [9.679, 9.004, 23.602], [9.753, 2.781, 19.526], [4.429, 9.319, 21.779], [7.928, 1.349, 21.588], [4.43, 7.852, 23.174], [1.018, 1.726, 19.509], [7.966, 1.658, 19.393], [0.925, 2.598, 23.175], [9.754, 5.461, 13.588], [6.173, 3.747, 23.597], [9.862, 9.491, 18.487], [7.883, 6.959, 19.491], [9.6, 4.317, 18.133], [7.931, 7.852, 23.175], [2.676, 5.886, 19.828], [6.176, 5.187, 22.074], [2.676, 5.188, 22.08], [0.817, 6.726, 19.551], [4.17, 0.318, 17.907], [0.928, 7.854, 23.18], [9.676, 1.308, 23.545], [4.095, 3.536, 17.527], [10.004, 8.58, 16.581], [9.461, 3.978, 15.372], [9.678, 5.19, 22.081], [7.931, 6.598, 21.592], [4.515, 6.714, 19.358], [9.623, 0.286, 20.01], [6.271, 0.168, 19.774], [7.929, 4.072, 21.787], [7.932, 9.321, 21.782], [2.659, 0.104, 19.939], [2.678, 6.559, 23.551], [1.328, 8.361, 18.536], [2.674, 1.305, 23.535], [0.927, 4.074, 21.792], [6.181, 6.557, 23.545], [5.776, 9.443, 18.247], [8.843, 10.042, 15.208], [4.423, 4.069, 21.782], [7.926, 2.601, 23.174], [9.675, 3.749, 23.607], [4.237, 1.575, 19.49], [0.19, 6.554, 14.904], [0.924, 6.601, 21.597], [6.555, 7.908, 11.65], [0.362, 1.256, 15.366], [5.39, 6.162, 17.561], [3.953, 8.403, 18.373], [0.187, 6.071, 17.742], [6.802, 6.153, 16.438], [6.594, 9.783, 16.414], [2.568, 5.718, 16.728], [8.155, 8.634, 16.133], [2.564, 9.722, 18.097], [8.802, 6.714, 12.453], [0.296, 10.03, 15.328], [7.681, 3.583, 14.94], [2.512, 4.038, 16.908], [1.995, 3.457, 15.392], [7.916, 5.692, 17.866], [7.741, 0.624, 16.063], [1.902, 9.218, 16.203], [8.47, 0.586, 17.754], [0.359, 2.903, 14.852], [1.064, 3.511, 17.831], [7.308, 1.971, 15.19]]}, "structure_after_r2SCAN": {"cell_angstrom": [10.5, 10.5, 29.0], "elements": "Si O O Si O O Si O O O O O O O O O O O Si Si O Si O O O O Si Si O O Si O O Si Si O Si O Si Si O O O O Si Si O O O O O O O Si Si O O O Si Si Si O O Si O O O Si O O O Si O O O O Hf O O O O Hf O O O O Hf O O O O O O Hf O Hf O O Hf O O O O Hf Hf Hf Hf Hf O Hf Hf Hf Hf O Hf Hf Hf O Hf O O O O Hf O Hf O O O O O O O O O O Hf O O Hf O Hf O O O O O O O Al O O Al Al O V Al V O O Al O O Al O O", "tags": "0010011010001101100100001001101110110010011110000110110111001001011101011112112111121122221212222122122211212111212211221112211122121222112221121111111111111111111111", "positions_angstrom": [[9.808, 4.388, 6.189], [6.827, 3.411, 7.982], [0.805, 5.382, 12.549], [0.954, 9.727, 6.636], [6.502, 7.398, 5.64], [4.938, 6.57, 9.982], [2.932, 4.46, 9.256], [2.878, 5.903, 8.544], [8.476, 7.504, 9.96], [0.759, 0.532, 5.65], [5.803, 4.938, 6.192], [9.678, 7.114, 7.644], [5.406, 5.612, 12.416], [4.25, 0.819, 11.695], [9.866, 4.404, 7.803], [3.266, 8.442, 9.452], [9.704, 1.038, 12.003], [4.779, 7.23, 7.477], [6.358, 0.833, 6.624], [8.53, 0.202, 11.302], [8.28, 4.0, 5.794], [10.03, 7.358, 6.081], [0.396, 3.266, 5.696], [7.738, 0.859, 7.523], [6.544, 4.31, 10.471], [0.888, 8.255, 5.955], [6.811, 3.658, 6.386], [8.099, 7.777, 11.498], [2.171, 9.878, 11.337], [4.859, 0.7, 7.34], [0.121, 4.1, 9.19], [3.918, 7.881, 11.988], [5.566, 2.876, 12.371], [3.263, 0.778, 7.774], [5.856, 3.4, 9.268], [2.694, 4.884, 10.828], [3.914, 7.117, 8.82], [10.159, 9.804, 7.658], [5.685, 1.525, 11.461], [6.037, 6.415, 6.835], [4.265, 3.652, 8.801], [-0.142, 3.141, 13.083], [5.816, 1.915, 9.893], [1.629, 3.619, 8.834], [5.185, 6.97, 11.535], [0.844, 1.93, 6.501], [7.196, 6.24, 7.994], [6.655, 10.052, 5.643], [10.175, 5.834, 5.514], [1.706, 1.909, 11.483], [0.233, 5.506, 9.975], [2.39, 1.992, 7.064], [1.524, 7.386, 11.092], [2.8, 0.814, 10.956], [7.415, 8.677, 6.037], [8.704, 9.212, 11.848], [10.065, 3.074, 10.36], [3.076, 0.958, 9.373], [9.21, 0.554, 8.17], [8.287, 7.394, 8.412], [0.135, 2.302, 11.687], [6.299, 2.237, 5.779], [8.869, 8.301, 5.393], [2.728, 8.42, 11.007], [10.222, 1.77, 7.7], [7.568, 4.21, 13.175], [7.037, 0.688, 11.747], [6.297, 4.294, 12.1], [7.6, 8.695, 7.68], [8.863, 0.338, 9.721], [2.43, 9.941, 7.304], [1.341, 5.794, 11.128], [7.421, 8.238, 17.776], [2.178, 2.475, 19.535], [5.612, 5.107, 19.608], [5.634, 8.755, 23.336], [5.632, 3.931, 17.829], [9.109, 7.741, 19.605], [2.136, 8.758, 23.338], [0.442, 0.097, 17.817], [5.583, 7.71, 19.429], [0.773, 7.074, 16.263], [5.517, 2.406, 19.184], [3.88, 6.352, 21.333], [0.224, 9.148, 13.764], [6.143, 4.26, 15.711], [3.879, 2.354, 22.91], [9.132, 6.316, 23.295], [0.382, 9.077, 21.524], [2.132, 3.503, 23.347], [7.4, 2.934, 17.683], [5.63, 1.061, 23.28], [9.085, 5.152, 19.659], [2.133, 10.192, 21.804], [0.375, 1.106, 21.325], [5.634, 10.192, 21.808], [3.878, 1.102, 21.324], [7.084, 7.006, 15.152], [9.134, 10.196, 21.81], [9.134, 8.76, 23.342], [9.248, 2.547, 19.249], [3.883, 9.075, 21.519], [7.383, 1.105, 21.328], [3.884, 7.608, 22.914], [0.502, 1.492, 19.264], [7.459, 1.432, 19.143], [0.38, 2.354, 22.915], [9.58, 5.233, 13.414], [5.627, 3.503, 23.337], [9.347, 9.246, 18.264], [7.36, 6.717, 19.232], [9.112, 4.071, 17.832], [7.385, 7.608, 22.915], [2.146, 5.646, 19.593], [5.631, 4.943, 21.814], [2.131, 4.944, 21.82], [0.276, 6.473, 19.32], [3.671, 0.096, 17.662], [0.383, 7.61, 22.92], [9.13, 1.064, 23.285], [3.651, 3.248, 17.39], [9.566, 8.332, 16.364], [9.134, 3.692, 15.384], [9.132, 4.946, 21.821], [7.386, 6.354, 21.332], [3.984, 6.473, 19.078], [9.09, 0.051, 19.764], [5.733, -0.067, 19.509], [7.383, 3.828, 21.527], [7.387, 9.077, 21.522], [2.144, -0.135, 19.672], [2.133, 6.315, 23.291], [0.82, 8.126, 18.357], [2.128, 1.061, 23.275], [0.382, 3.83, 21.532], [5.636, 6.313, 23.285], [5.267, 9.216, 17.971], [8.428, 9.823, 15.011], [3.878, 3.826, 21.522], [7.381, 2.357, 22.914], [9.13, 3.505, 23.347], [3.75, 1.372, 19.228], [-0.147, 6.273, 14.82], [0.378, 6.357, 21.337], [6.498, 7.881, 11.663], [0.051, 0.989, 15.115], [4.895, 5.918, 17.289], [3.435, 8.164, 18.111], [-0.292, 5.819, 17.511], [6.306, 5.93, 16.168], [6.114, 9.576, 16.145], [2.154, 5.494, 16.667], [7.688, 8.413, 15.89], [2.065, 9.507, 17.886], [8.698, 6.591, 12.368], [-0.112, 9.766, 15.159], [7.377, 3.383, 14.809], [2.086, 3.808, 16.787], [1.666, 3.256, 15.248], [7.419, 5.46, 17.605], [7.28, 0.399, 15.813], [1.501, 8.999, 16.061], [7.962, 0.351, 17.516], [0.031, 2.669, 14.783], [0.611, 3.27, 17.625], [6.98, 1.762, 14.911]]}, "run_times": ["melt and quench of 2 cells with the learned potential PET-MAD, 64 runs (166 atoms): 2,394 to 5,449 s each on 4 vCPUs (AMD EPYC, Intel Xeon).", "r²SCAN relaxation, 128 runs (166 atoms): 111 to 646 s each on 16 vCPUs (AMD EPYC, Intel Xeon).", "HSE06 single point, 4 runs (166 atoms): 408 to 1,117 s each on 16 vCPUs (AMD EPYC, Intel Xeon)."]}